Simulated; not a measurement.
{"formula": "SrZnO2", "space_group": "I-42d", "property": "phonon spectrum", "method": {"name": "harmonic phonons by finite displacements in r²SCAN", "program": "Our DFT code for the forces and phonopy 4.13 for the dynamical matrices, with our own scripts for the force constants, their interpolation and the sums", "known_error": "In our tests of r²SCAN, 11 of 136 crystals with a measured structure had an imaginary mode, and in 7 crystals whose lowest mode was at 20i to 73i cm⁻¹, VASP's lay within 9 cm⁻¹ of it. Those tests had phonopy's usual interpolation, and not this one, which hasn't been tested against measurement. It's least sure for the softest sound waves, which it can make too stiff or too soft, above all in layers, chains or molecules."}, "notes": ["The force constants are from frozen waves at 4 distinct wavevectors, on a superlattice that is at least 10 Å across.", "The LO–TO splitting is from Born charges and ε∞ found by perturbation theory in our DFT code with r²SCAN.", "The optical frequencies at Γ are without the shift of the longitudinal modes.", "The zone's boundary is listed only where a wave doubles the cell.", "A negative frequency is an imaginary one.", "Wavevectors q are in the reciprocal axes of the conventional cell.", "The remaining notes are on the crystal's structure and ground state.", "The gap in r²SCAN is typically 20 to 30% too narrow, by our tests."], "caution": "Some of these results are doubtful; see the notes after them.", "structure": {"cell": {"a": 5.712, "c": 6.971}, "sites": [["Sr", "4a", 0, 0, 0], ["Zn", "4b", 0, 0, 0.5], ["O", "8d", 0.3141, 0.25, 0.125]], "relaxed_in": "r²SCAN", "starting_structure": "a calculated one from the Alexandria database"}, "values": {"has_imaginary_modes": true, "most_imaginary_frequency_cm-1": -88, "most_imaginary_at": "q = (0, 0, 1)", "highest_frequency_cm-1": 584, "optical_frequencies_at_gamma_cm-1": [122, 124, 169, 169, 174, 174, 178, 199, 212, 212, 230, 230, 237, 382, 382, 426, 436, 445, 506, 506, 552], "highest_longitudinal_frequency_at_gamma_cm-1": 584, "frequencies_at_zone_boundary_cm-1": {"q = (0, 0, 1)": [-88, -88, 44, 44, 130, 130, 134, 134, 146, 146, 218, 218, 265, 265, 335, 335, 398, 398, 417, 417, 482, 482, 559, 559], "q = (1/2, 0, 1/2)": [-55, 58, 81, 106, 108, 116, 164, 177, 180, 182, 203, 216, 236, 240, 270, 273, 392, 394, 404, 465, 478, 505, 556, 559], "q = (1/2, 1/2, 0)": [44, 44, 86, 86, 119, 119, 137, 137, 179, 179, 220, 220, 233, 233, 264, 264, 390, 390, 457, 457, 474, 474, 560, 560]}, "dispersion_cm-1": {"(ζ, 0, 0)": {"ζ = 0": [0, 0, 0, 122, 124, 169, 171, 174, 177, 178, 199, 212, 216, 230, 237, 246, 382, 426, 436, 445, 486, 506, 552, 584], "ζ = 1/4*": [-50, 23, 90, 107, 116, 149, 163, 166, 174, 196, 201, 216, 218, 229, 249, 255, 383, 419, 430, 440, 486, 504, 554, 581], "ζ = 1/2*": [-64, -22, 64, 95, 124, 131, 153, 161, 180, 191, 198, 226, 227, 232, 278, 281, 385, 396, 420, 456, 476, 499, 557, 572], "ζ = 3/4*": [-74, -56, 33, 47, 112, 121, 140, 140, 169, 174, 221, 223, 241, 255, 317, 317, 384, 390, 417, 448, 475, 490, 559, 563], "ζ = 1": [-88, -88, 44, 44, 130, 130, 134, 134, 146, 146, 218, 218, 265, 265, 335, 335, 398, 398, 417, 417, 482, 482, 559, 559]}, "(ζ, ζ, 0)": {"ζ = 0": [0, 0, 0, 122, 124, 169, 171, 174, 177, 178, 199, 212, 216, 230, 237, 246, 382, 426, 436, 445, 486, 506, 552, 584], "ζ = 1/8*": [26, 37, 39, 113, 123, 157, 168, 168, 174, 191, 202, 211, 218, 231, 244, 247, 383, 424, 436, 438, 489, 502, 553, 581], "ζ = 1/4*": [40, 66, 77, 97, 121, 138, 147, 151, 172, 205, 207, 208, 226, 233, 249, 261, 385, 418, 426, 442, 491, 494, 555, 574], "ζ = 3/8*": [42, 60, 92, 105, 112, 117, 132, 153, 159, 198, 215, 217, 231, 236, 255, 268, 386, 401, 440, 451, 482, 485, 557, 565], "ζ = 1/2": [44, 44, 86, 86, 119, 119, 137, 137, 179, 179, 220, 220, 233, 233, 264, 264, 390, 390, 457, 457, 474, 474, 560, 560]}, "(0, 0, ζ)": {"ζ = 0": [0, 0, 0, 122, 147, 169, 169, 174, 174, 178, 212, 212, 230, 230, 237, 369, 382, 382, 426, 445, 474, 506, 506, 552], "ζ = 1/4*": [21, 21, 43, 108, 139, 145, 145, 174, 176, 176, 220, 220, 234, 234, 254, 365, 387, 387, 420, 433, 491, 503, 503, 556], "ζ = 1/2*": [24, 24, 76, 81, 111, 111, 122, 166, 167, 167, 223, 223, 247, 247, 286, 355, 398, 398, 407, 418, 495, 495, 518, 563], "ζ = 3/4*": [-66, -66, 53, 68, 110, 110, 129, 153, 153, 158, 220, 220, 260, 260, 316, 346, 398, 406, 411, 411, 487, 487, 542, 566], "ζ = 1": [-88, -88, 44, 44, 130, 130, 134, 134, 146, 146, 218, 218, 265, 265, 335, 335, 398, 398, 417, 417, 482, 482, 559, 559]}}, "density_of_states": {"bin_width_cm-1": 40, "percent_of_modes": [3, 5, 8, 12, 8, 16, 7, 2, 0, 7, 6, 7, 6, 5, 3], "percent_imaginary": 4.2}, "mean_frequency_cm-1": null, "zero_point_energy_meV_per_atom": null, "vibrational_entropy_J_per_K_mol_atoms": null, "isochoric_heat_capacity_J_per_K_mol_atoms": null}, "ground_state": {"method": "r²SCAN", "program": "our DFT code", "energy_above_hull_meV_per_atom": 97, "magnetic_order": "none"}, "notes_on_the_results": {"notes": ["For the interpolation, each force constant, apart from the dipoles' part, which is summed by Ewald's method, is shared among its pair's periodic images, with weights that fall as the seventh power of their distance, and the shares are then adjusted to meet Born and Huang's conditions of rotational invariance and zero stress. That leaves the modes at the superlattice's own wavevectors as they were calculated.", "There are imaginary modes at 2 of the 4 wavevectors that were calculated. The lowest calculated mode is 88i cm⁻¹ at the zone-boundary point q = (0, 0, 1). It has 55% of its kinetic energy on Sr and 40% on O. O moves furthest. So the crystal would distort at 0 K, unless zero-point motion prevents it. Heat can make such a structure stable, which harmonic phonons can't show.", "The sums over the modes don't count as values, since they need every mode to be real. With every imaginary mode, which is 4.2% of all, taken as a real one of the same size, the sums over the zone give a mean frequency of 265 cm⁻¹, a zero-point energy of 49.3 meV per atom, and at 298 K an entropy of 27.1 and a heat capacity of 21.2 J/(K·mol of atoms). The lowest gap in the spectrum runs from 369 to 382 cm⁻¹.", "The dispersion's lines are in the reciprocal axes of the conventional cell, and run from Γ up to the wave that doubles the primitive cell. A point with * is interpolated, which is least sure for the lowest branches, and can make a real mode imaginary, or an imaginary one real. At ζ = 0 the longitudinal modes have their shift for that direction.", "The remaining notes are on the crystal's structure and ground state.", "The crystal lies 97 meV per atom above another structure of this formula, a measured one (COD 1540012) in space group Pnma."]}, "run_times": {"this_property": ["Our DFT code, r²SCAN single point, 31 runs: from 12 s (8 atoms, 128 k-points) to 36 s (16 atoms, 64 k-points) on 4 vCPUs (Intel Xeon), summing to 14 min.", "Our DFT code, r²SCAN DFPT permittivity and Born charges with their ground state (8 atoms, 5×5×5 k-mesh, further k-points of its own for the field's response): 35 s on 4 vCPUs (Intel Xeon).", "phonopy, phonon spectrum and thermal properties from given force constants (8 atoms): 3 s on 4 vCPUs (AMD EPYC).", "phonopy, phonon spectrum and thermal properties from given force constants (8 atoms): 20 s on 1 vCPU (Intel Xeon).", "phonopy, phonon density of states from given force constants (8 atoms): 9 s on 1 vCPU (Intel Xeon).", "phonopy, phonon dispersion from given force constants (8 atoms): 1 s on 1 vCPU (Intel Xeon).", "Together these used 60 vCPU-minutes."]}}